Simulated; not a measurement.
{"formula": "Sr4Ta3VO12", "space_group": "Im-3m", "property": "electric field gradients and quadrupole couplings", "method": {"name": "r²SCAN+U (U = 1 eV on V)", "program": "dft", "known_error": "In our tests on 74 crystals, none a known magnet or with a U, 83 quadrupole couplings lay typically 10% from the measured ones, but small ones can be far off, and in four salts with nearly degenerate d orbitals Fe's Mössbauer splittings were mostly 1.6 to 3 times too large."}, "notes": ["The gradients are for atoms at rest. Vzz is the tensor's principal value of largest size. A coupling is the size of eQVzz/h, for the isotope's tabulated quadrupole moment Q (Stone, IAEA, INDC(NDS)-0833, 2021). A site's number counts its element's sites in the structure's order.", "Spin–orbit coupling is left out, which can move the gradients at and beside Ta. In our tests it moved some heavy elements' by next to nothing, and Bi's in Bi₂Se₃ by over half.", "The gradients are those of the magnetic state, whose order, uneven filling of the orbitals or slight distortion can give a site a gradient or an asymmetry that the structure's symmetry forbids. Where it makes a site's atoms differ, the largest is given. An NQR line leaves out the hyperfine field of that order, which would split it.", "The remaining notes are on the crystal's structure and ground state.", "r²SCAN+U can choose the wrong magnetic order, or give one to a crystal that really has none."], "caution": "Some of these results are doubtful; see the notes after them.", "values": {"sites": {"Sr": {"Vzz_1e21_V_per_m2": -1.95, "asymmetry": 0.0, "isotope": "87Sr", "quadrupole_coupling_size_MHz": 14.3, "highest_NQR_line_MHz": 2.39}, "Ta": {"Vzz_1e21_V_per_m2": -23.7, "asymmetry": 0.0, "isotope": "181Ta", "quadrupole_coupling_size_MHz": 1814, "highest_NQR_line_MHz": 389}, "V": {"Vzz_1e21_V_per_m2": 0.0}, "O1": {"Vzz_1e21_V_per_m2": 1.1, "asymmetry": 0.0, "Vzz_axis": "along ⟨100⟩ (towards a neighbouring Ta)", "isotope": "17O", "quadrupole_coupling_size_MHz": 0.68, "highest_NQR_line_MHz": 0.204}, "O2": {"Vzz_1e21_V_per_m2": -0.76, "asymmetry": 0.0, "Vzz_axis": "along ⟨100⟩ (along its bonds to Ta and V)", "isotope": "17O", "quadrupole_coupling_size_MHz": 0.472, "highest_NQR_line_MHz": 0.142}}}, "structure": {"cell": {"a": 8.031}, "sites": [["Sr", "8c", 0.25, 0.25, 0.25], ["Ta", "6b", 0, 0.5, 0.5], ["V", "2a", 0, 0, 0], ["O", "12d", 0.25, 0, 0.5], ["O", "12e", 0.2564, 0, 0]], "relaxed_in": "r²SCAN+U (U = 1 eV on V)", "starting_structure": "a calculated one from the Alexandria database"}, "ground_state": {"method": "r²SCAN+U", "program": "dft", "energy_above_hull_meV_per_atom": 35, "magnetic_order": "ferromagnetic"}, "notes_on_the_results": {"notes": ["By Löwdin's projections, O1's p orbital along the axis of Vzz holds 1.63 electrons, and the two across it 1.68 each on average; O2's p orbital along the axis of Vzz holds 1.66 electrons, and the two across it 1.67 each on average. These counts move charge from anions to cations, so they compare only between sites with like neighbours, and to about 0.03 electron. In our tests an imbalance of under 0.2 electron followed the gradient poorly.", "At Sr and Ta, a coarser mesh of k-points may change the gradient by up to a quarter, or by 0.04 × 10²¹ V/m² where it is small.", "The remaining notes are on the crystal's structure and ground state.", "The electrons with a U may settle in several states, and this is the lowest that a search found in this cell.", "The crystal comes out as a metal with its U, which suits insulators: a U favours moments, and an order of charges or orbitals that would open a gap can be missed."]}, "run_times": {"this_property": ["r²SCAN+U single point with electric field gradients, 2 runs (20 atoms, spin-polarised): 24 s (7×7×7 k-mesh) and 45 s (9×9×9 k-mesh) on 16 vCPUs (AMD EPYC).", "r²SCAN+U single point (20 atoms, 7×7×7 k-mesh, spin-polarised): 31 s on 16 vCPUs (AMD EPYC).", "Together these used 27 vCPU-minutes."]}}